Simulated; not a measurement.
{"formula": "TiW", "space_group": "Pmmn", "property": "electric field gradients and quadrupole couplings", "method": {"name": "r²SCAN", "program": "dft", "known_error": "In our tests on 74 crystals, 83 quadrupole couplings of various elements lay typically 10% from the measured ones, and within 25% four times in five, though small ones can be far off."}, "notes": ["The gradients are for atoms at rest. Vzz is the tensor's principal value of largest size. A coupling is the size of eQVzz/h, for the isotope's tabulated quadrupole moment Q (Stone, IAEA, INDC(NDS)-0833, 2021). A site's number counts its element's sites in the structure's order.", "Spin–orbit coupling is left out, which can move the gradients at and beside W. In our tests it moved some heavy elements' by next to nothing, and Bi's in Bi₂Se₃ by over half.", "We haven't compared a gradient at W1 and W2 with measurement, so the known error doesn't cover it."], "caution": "Some of these results are doubtful; see the notes after them.", "structure": {"origin_choice": 2, "cell": {"a": 3.167, "b": 4.487, "c": 9.157}, "sites": [["Ti", "2a", 0.25, 0.25, 0.0235], ["Ti", "2b", 0.25, 0.75, 0.2525], ["W", "2a", 0.25, 0.25, 0.4944], ["W", "2b", 0.25, 0.75, 0.7412]], "relaxed_in": "r²SCAN", "starting_structure": "a calculated one from the Open Quantum Materials Database"}, "values": {"sites": {"Ti1": {"Vzz_1e21_V_per_m2": 3.1, "asymmetry": 0.47, "Vzz_axis": "along b", "isotope": "49Ti", "quadrupole_coupling_size_MHz": 18.5, "highest_NQR_line_MHz": 3.88}, "Ti2": {"Vzz_1e21_V_per_m2": -2.42, "asymmetry": 0.15, "Vzz_axis": "along b", "isotope": "49Ti", "quadrupole_coupling_size_MHz": 14.5, "highest_NQR_line_MHz": 3.09}, "W1": {"Vzz_1e21_V_per_m2": -5.19, "asymmetry": 0.44}, "W2": {"Vzz_1e21_V_per_m2": 11.4, "asymmetry": 0.59}}}, "ground_state": {"method": "r²SCAN", "program": "dft", "energy_above_hull_meV_per_atom": 52, "magnetic_order": "none"}, "notes_on_the_results": {"notes": ["At W1 and W2, a coarser mesh of k-points may change the gradient by up to a quarter, or by 0.04 × 10²¹ V/m² where it is small.", "The remaining notes are on the crystal's structure and ground state.", "Another structure of this formula, one from OQMD in space group Cmmm, lies 7 meV per atom below the crystal."]}, "run_times": {"this_property": ["r²SCAN single point with electric field gradients, 2 runs (8 atoms): 10 s (1,400 k-points) and 20 s (2,964 k-points) on 16 vCPUs (AMD EPYC)."]}}